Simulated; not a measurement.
{"formula": "K3CaMg2H9", "space_group": "P-3m1", "property": "refractive index and optical absorption", "method": {"name": "r²SCAN by independent particles, moved to HSE06's gap, without excitons, local fields, phonons or spin–orbit coupling", "program": "dft", "known_error": "In our tests on 54 crystals with direct gaps over 1.2 eV, it missed the refractive index measured below the gap by 3% on average, while Abbe numbers were about a quarter too high, and absorption near the edge was often only half the measured."}, "notes": ["The remaining notes are on the crystal's structure and ground state.", "The gap in r²SCAN is typically 20 to 30% too narrow, by our tests."], "values": {"refractive_index_at_long_wavelengths": 1.73, "electronic_permittivity": 3.0, "refractive_index_at_589_nm": 1.78, "refractive_index_at_589_nm_by_polarisation": {"across c": 1.78, "along c": 1.77}, "birefringence_at_long_wavelengths": 0.001, "birefringence_at_589_nm": 0.002, "abbe_number": 24, "onset_of_direct_absorption_at_1_per_μm_eV": 4.61, "onset_above_band_gap_eV": 0.28, "onset_of_direct_absorption_at_10_per_μm_eV": 5.33, "direct_absorption_at_589_nm_per_μm": 0, "efficiency_of_an_ideal_solar_cell_0.5_μm_thick_by_direct_absorption_percent": 0.0}, "structure": {"cell": {"a": 5.842, "c": 7.199}, "sites": [["K", "1a", 0, 0, 0], ["K", "2d", "1/3", "2/3", 0.3213], ["Ca", "1b", 0, 0, 0.5], ["Mg", "2d", "1/3", "2/3", 0.8389], ["H", "3e", 0.5, 0, 0], ["H", "6i", 0.1758, 0.8242, 0.6819]], "relaxed_in": "r²SCAN", "starting_structure": "a calculated one from the Alexandria database"}, "ground_state": {"method": "r²SCAN", "program": "dft", "energy_above_hull_meV_per_atom": 25, "magnetic_order": "none"}, "notes_on_the_results": {"notes": ["Every transition is moved up by 0.61 eV, which makes the least direct gap 4.35 eV, as in HSE06. The band gap in HSE06 is 4.33 eV, and without phonons nothing is absorbed between the two.", "The transition across r²SCAN's least direct gap, at M, is weak: its Kane energy 2|p|²/m is 0.20 eV, as a mean over polarisations (0.30 across c and 0.00 along c). The first transition at that point whose mean Kane energy is 1 eV or more lies 1.32 eV higher.", "Some polarisation reaches 1 per μm at 4.46 eV, and at 5.20 eV all of them do, a spread of 0.73 eV. By axis, it is first reached at 4.46 eV across c and 5.20 eV along c.", "Up to 11 eV, the mean ε₂, smoothed by 0.1 eV, has a peak of 9.5 at 7.4 eV.", "The onsets share the error of HSE06's gap. In our tests on crystals other than halides to which it gave 4 to 6 eV, HSE06 missed 14 measured band gaps by 0.4 eV on average, nearly always too narrow, and 28 edges of absorption by as much, either way."]}, "run_times": {"this_property": ["HSE06 single point with band energies (15 atoms, 36 k-points, bands at 4 k-points): 12 s on 16 vCPUs (Intel Xeon).", "r²SCAN single point with independent-particle optics (15 atoms, 100 k-points, 84 bands, k·p interpolation between the k-points): 32 s on 4 vCPUs (Intel Xeon).", "r²SCAN single point with independent-particle optics (15 atoms, 100 k-points, 1 k-point for the optics, 32 empty bands): 9 s on 4 vCPUs (Intel Xeon).", "Together these used 5.9 vCPU-minutes."]}}